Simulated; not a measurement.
{"formula": "BaCaSi2", "space_group": "Pmc2_1", "property": "electric field gradients and quadrupole couplings", "method": {"name": "r²SCAN", "program": "dft", "known_error": "In our tests on 74 crystals, 83 quadrupole couplings of various elements lay typically 10% from the measured ones, and within 25% four times in five, though small ones can be far off."}, "notes": ["The gradients are for atoms at rest. Vzz is the tensor's principal value of largest size. A coupling is the size of eQVzz/h, for the isotope's tabulated quadrupole moment Q (Stone, IAEA, INDC(NDS)-0833, 2021). A site's number counts its element's sites in the structure's order."], "caution": "Some of these results are doubtful; see the notes after them.", "structure": {"cell": {"a": 4.024, "b": 6.29, "c": 8.868}, "sites": [["Ba", "2a", 0, 0.129, 0], ["Ca", "2b", 0.5, 0.3735, 0.3686], ["Si", "2a", 0, 0.3857, 0.6481], ["Si", "2b", 0.5, 0.1765, 0.7037]], "relaxed_in": "r²SCAN", "starting_structure": "a calculated one from the Alexandria database"}, "values": {"sites": {"Ba": {"Vzz_1e21_V_per_m2": -7.86, "asymmetry": 0.45, "Vzz_axis": "at 37° to its shortest bond (to Si)", "isotope": "137Ba", "quadrupole_coupling_size_MHz": 44.9, "highest_NQR_line_MHz": 23.2}, "Ca": {"Vzz_1e21_V_per_m2": 3.24, "asymmetry": 0.03, "isotope": "43Ca", "quadrupole_coupling_size_MHz": 3.2, "highest_NQR_line_MHz": 0.685}, "Si1": {"Vzz_1e21_V_per_m2": 2.72, "asymmetry": 0.6}, "Si2": {"Vzz_1e21_V_per_m2": -3.94, "asymmetry": 0.37}}}, "ground_state": {"method": "r²SCAN", "program": "dft", "energy_above_hull_meV_per_atom": 68, "magnetic_order": "none"}, "notes_on_the_results": {"notes": ["At Ca, Si1 and Si2, a coarser mesh of k-points may change the gradient by up to a quarter, or by 0.04 × 10²¹ V/m² where it is small.", "The remaining notes are on the crystal's structure and ground state.", "Another structure of this formula, one from OQMD in space group Amm2, lies 24 meV per atom below the crystal."]}, "run_times": {"this_property": ["r²SCAN single point with electric field gradients, 2 runs (8 atoms): 12 s (770 k-points) and 18 s (1,760 k-points) on 16 vCPUs (AMD EPYC)."]}}